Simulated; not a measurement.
{"formula": "Cu5MnBr12", "space_group": "C2/m", "property": "magnetic ordering temperature, exchange couplings and magnons", "method": {"name": "r²SCAN+U+rVV10 (U = 3 eV on Cu and 1.7 eV on Mn) fit to collinear orders' energies, with a classical Monte Carlo", "program": "The DFT code and UppASD 6.0.2", "known_error": "On oxides and fluorides with a U it was mostly too low, and came within a quarter of the measured ordering temperature for 7 of 9 in our first test but only 1 of 11 in a second, where it gave 0.1 to 2 times the measured one, and it was far too high for a ferromagnetic iodide."}, "notes": ["These values belong to the calculated collinear order, which may well not be the real one, and another order would have others.", "The couplings are from the energies of collinear orders, with the relaxed crystal held. 46 runs were made, in cells of up to 36 atoms. The k-meshes have 24 to 45 points. The order's distortion, which is averaged out of the structure, is left out of these runs too. It lowers the calculated order, so the model can understate that order's stability and its ordering temperature.", "Without a U, this fit gave KCuF₃ five times its measured temperature, so with spins on Cu its temperatures may be far too high.", "The model leaves out anisotropy, which can hold a collinear order against a small gain.", "The Curie–Weiss temperature is much rougher than an ordering temperature, and can have the wrong sign where couplings compete.", "A coupling's neighbours are the number of such pairs that an atom of its first site has, on average.", "With a U the couplings and magnons may still be too strong. Classical spins order too low, which can hide that in the temperature.", "An element's sites are numbered as they come in the structure.", "The remaining notes are on the crystal's structure and ground state.", "In our tests on five chlorides and bromides, the gap in r²SCAN with a U was up to 1.5 eV too narrow.", "r²SCAN+U+rVV10 can choose the wrong magnetic order, or give one to a crystal that really has none.", "Where Cu is beyond divalent, the gap and the moments can be false: r²SCAN with a U gave both to LaCuO₃, whose films are paramagnetic metals (Wang et al., arXiv:2504.07369, 2025)."], "caution": "Some of these results are doubtful; see the notes after them.", "structure": {"cell": {"a": 6.972, "b": 10.6, "c": 12.586, "beta": 102.92}, "sites": [["Cu", "2a", 0, 0, 0], ["Cu", "4g", 0, 0.3327, 0], ["Cu", "4h", 0, 0.1688, 0.5], ["Mn", "2d", 0, 0.5, 0.5], ["Br", "4i", 0.0927, 0, 0.3871], ["Br", "4i", 0.3359, 0, 0.8801], ["Br", "8j", 0.0811, 0.3235, 0.3746], ["Br", "8j", 0.1662, 0.1667, 0.1186]], "relaxed_in": "r²SCAN+U+rVV10 (U = 3 eV on Cu and 1.7 eV on Mn)", "starting_structure": "a calculated one from the Alexandria database"}, "values": {"neel_temperature_K": null, "mean_field_temperature_K": null, "curie_weiss_temperature_K": -27, "model_keeps_the_order": false, "magnon_bandwidth_meV": null, "mean_spins_with_what_they_induce_μB": {"Cu1": 1.0, "Cu2": 1.0, "Cu3": 1.0, "Mn": 5.0}, "chief_couplings": [{"pair": "Cu3–Mn", "distance_Å": 3.51, "neighbours": 1, "spins": "parallel", "J_meV": 4.3}, {"pair": "Cu3–Mn", "distance_Å": 7.09, "neighbours": 1, "spins": "opposed", "J_meV": -10.7}, {"pair": "Cu1–Cu2", "distance_Å": 3.53, "neighbours": 2, "spins": "parallel", "J_meV": 9.4}, {"pair": "Cu1–Cu2", "distance_Å": 7.07, "neighbours": 2, "spins": "opposed", "J_meV": -11.0}, {"pair": "Cu2–Cu2", "distance_Å": 3.55, "neighbours": 1, "spins": "opposed", "J_meV": 6.6}, {"pair": "Cu2–Cu2", "distance_Å": 7.05, "neighbours": 1, "spins": "parallel", "J_meV": -11.8}, {"pair": "Cu3–Cu3", "distance_Å": 3.58, "neighbours": 1, "spins": "opposed", "J_meV": -3.3}, {"pair": "Cu3–Cu3", "distance_Å": 7.02, "neighbours": 1, "spins": "parallel", "J_meV": -5.2}, {"pair": "Cu1–Cu1", "distance_Å": 6.34, "neighbours": 4, "spins": "half opposed", "J_meV": -1.7}, {"pair": "Cu2–Cu3", "distance_Å": 6.53, "neighbours": 2, "spins": "half opposed", "J_meV": -1.3}, {"pair": "Cu2–Mn", "distance_Å": 6.54, "neighbours": 2, "spins": "half opposed", "J_meV": -0.8}]}, "ground_state": {"method": "r²SCAN+U+rVV10", "program": "dft", "energy_above_hull_meV_per_atom": 13, "magnetic_order": "antiferromagnetic"}, "notes_on_the_results": {"notes": ["They are fitted to E = −Σ J e·e over pairs of unit vectors, so a positive J favours parallel spins. There are 28 couplings, out to 7.4 Å, which take in those of longer bonds. Of the couplings, 17 are too small to tell from none, and taken as none. The fit misses the energies by 0.75 meV per spin, where those energies span 24 meV per spin. So large a misfit could hide weak couplings that matter, so the results are rough.", "All of one atom's couplings add up to: Cu1 +40.8, Cu2 +2.00, Cu3 +13.2, Mn +30.1 meV. In such a sum each counts as positive where it favours this order. In the model, parallel spins lie 15 meV per spin above this order, with the structure held.", "Cooled in UppASD, the model ends in a spiral or canted state, 4.2 meV per spin below this order. That gain is 33.0% of the cooled state's energy. In that state the Cu1–Cu2 pairs at 3.53 Å that are parallel in this order have a mean cosine of +0.22, and the Cu2–Cu2 pairs at 7.05 Å that are parallel in this order have a mean cosine of −0.90.", "In a classical Monte Carlo (UppASD) the cooled state orders at 36 K, against 103 K in mean field. Since that state isn't the collinear order that was calculated, neither of its temperatures is given as a value. In one direction its order has next to no stiffness, since its layers or chains are hardly coupled or since couplings cancel, and a lone layer or chain of such spins never quite orders. So the Monte Carlo's figure is only an estimate: the temperature at which the order spreads across the finite sample that was simulated, or across one of its layers. Whether and where the real crystal orders would depend on its anisotropy and on quantum fluctuations, which are left out.", "With the same couplings, quantum spins that all had one S would have mean-field and Curie–Weiss temperatures (S + 1)/S times as large as these classical ones. But the model's moments differ in size, and if the real spins do too, no such factor holds.", "The remaining notes are on the crystal's structure and ground state.", "The crystal's relaxation moved far from the starting structure.", "In its magnetic order, a distortion strains the crystal by up to 0.3%, which is averaged out in the structure that is given."]}, "run_times": {"this_property": ["r²SCAN+U+rVV10 single point, 46 runs (spin-polarised): from 6 s (18 atoms, 45 k-points) to 77 s (36 atoms, 24 k-points) on 16 vCPUs, summing to 21 min.", "UppASD, classical Heisenberg Monte Carlo temperature scan with the model's ground state (12 spins and 44 couplings per cell, supercells of some thousands of spins): 24 s on 16 vCPUs (Intel Xeon).", "Together these used 5.7 vCPU-hours."]}}